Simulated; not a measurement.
{"formula": "U2RhSi3", "space_group": "P6/mmm", "property": "electric field gradients and quadrupole couplings", "method": {"name": "r²SCAN", "program": "dft", "known_error": "In our tests on 74 crystals, none a known magnet or with a U, 83 quadrupole couplings lay typically 10% from the measured ones, but small ones can be far off, and in four salts with nearly degenerate d orbitals Fe's Mössbauer splittings were mostly 1.6 to 3 times too large."}, "notes": ["The gradients are for atoms at rest. Vzz is the tensor's principal value of largest size. A site's number counts its element's sites in the structure's order.", "Spin–orbit coupling is left out, which can move the gradients at and beside U. In our tests it moved some heavy elements' by next to nothing, and Bi's in Bi₂Se₃ by over half.", "The remaining notes are on the crystal's structure and ground state.", "A partly filled 5f shell has several states in r²SCAN, and a calculation can end in one that is up to 0.1 eV per atom above the lowest, with another gap and another ranking of the magnetic orders. In our tests, r²SCAN's volumes for metals with moments on uranium ran from 4% too small to 7% too large.", "DFT can miss strong correlation in the 5f bands of uranium, so the real states at the Fermi level may be quite different.", "r²SCAN can give a metal moments that are too large, or that the real one lacks, and can choose the wrong order."], "caution": "Some of these results are doubtful; see the notes after them.", "values": {"sites": {"U1": {"Vzz_1e21_V_per_m2": null}, "U2": {"Vzz_1e21_V_per_m2": null}, "Rh": {"Vzz_1e21_V_per_m2": 11.2, "asymmetry": 0.02, "Vzz_axis": "along c"}, "Si": {"Vzz_1e21_V_per_m2": 1.95, "asymmetry": 0.86}}}, "structure": {"cell": {"a": 8.132, "c": 4.059}, "sites": [["U", "1a", 0, 0, 0], ["U", "3f", 0.5, 0, 0], ["Rh", "2d", "1/3", "2/3", 0.5], ["Si", "6m", 0.1652, 0.3304, 0.5]], "relaxed_in": "r²SCAN", "starting_structure": "a calculated one from the Open Quantum Materials Database"}, "ground_state": {"method": "r²SCAN", "program": "dft", "energy_above_hull_meV_per_atom": 0, "magnetic_order": "antiferromagnetic"}, "notes_on_the_results": {"notes": ["In 10²¹ V/m², Vzz comes out as −3.0 (asymmetry 0.83) at U1 and −14.6 (asymmetry 0.90) at U2. That isn't given as a value, since the f shell may be partly filled, and this calculation can't be relied on for which of its orbitals are filled.", "By Löwdin's projections, Rh's d orbitals hold 8.31 electrons, and dxy + dx²−y² − (dxz + dyz)/2 − dz² is −0.09, with z along the axis of Vzz. These counts move charge from anions to cations, so they compare only between sites with like neighbours, and to about 0.03 electron. A positive imbalance makes Vzz more positive, but uneven p orbitals, which aren't counted, often outweigh it.", "At Si, a coarser mesh of k-points may change the gradient by up to a quarter, or by 0.04 × 10²¹ V/m² where it is small.", "The gradients are those of the magnetic state, whose order, uneven filling of the orbitals or slight distortion can give a site a gradient or an asymmetry that the structure's symmetry forbids. Where it makes a site's atoms differ, the largest is given. Vzz runs from −14.6 to +9.8 at U2.", "Where the asymmetry is near 1, Vzz's sign and axis say little.", "The remaining notes are on the crystal's structure and ground state.", "The ground state's moments on uranium are the spins alone, without the orbital moments that spin–orbit coupling brings. The real moments on uranium, and their order, may be quite different, and in many such metals they vanish.", "In its magnetic order, a distortion shifts atoms by up to 0.02 Å, which is averaged out in the structure that is given."]}, "run_times": {"this_property": ["r²SCAN single point with electric field gradients, 2 runs (24 atoms, spin-polarised): 2.3 min (192 k-points) and 3.8 min (384 k-points) on 16 vCPUs (AMD EPYC).", "r²SCAN single point (24 atoms, 192 k-points, spin-polarised): 2.3 min on 16 vCPUs (AMD EPYC).", "Together these used 2.2 vCPU-hours."]}}